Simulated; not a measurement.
{"formula": "BaGa2Se4", "space_group": "I422", "property": "large polarons", "method": {"name": "r²SCAN+rVV10, by Fröhlich's model and Feynman's solution of it, from the band masses, the Born charges and the vibrations at Γ, with the response to a field in r²SCAN", "program": "dft", "known_error": "In our tests on six simple semiconductors and halides, the electrons' coupling lay within 20% of the value that follows from measurements in five (listed by Devreese, arXiv:cond-mat/0004497) and was half of it in CuCl (whose measured phonon we took from memory), and holes, edges of d or f bands and compounds of Pb, Bi or Po weren't tested."}, "notes": ["Spin–orbit coupling is left out. Where an edge is made of the levels of Se, other than s levels, it can change that carrier's mass severalfold, and the other values change with the mass.", "Masses are in electron masses, at the polar phonons' energy from each band edge, and α is the Fröhlich coupling. The model leaves out short-range forces, which can trap a carrier whatever its α.", "Here k is in the reciprocal vectors of the cell that is given.", "The remaining notes are on the crystal's structure and ground state.", "The gap in r²SCAN+rVV10 is typically 20 to 30% too narrow, by our tests."], "values": {"electron_frohlich_coupling": 1.17, "electron_polaron_binding_meV": 26, "electron_polaron_mass_m_e": 0.44, "hole_frohlich_coupling": 2.17, "hole_polaron_binding_meV": 48, "hole_polaron_mass_m_e": null, "mean_longitudinal_polar_phonon_meV": 22}, "structure": {"cell": {"a": 7.995, "c": 6.242}, "sites": [["Ba", "2a", 0, 0, 0], ["Ga", "4c", 0, 0.5, 0], ["Se", "8j", 0.1636, 0.6636, 0.25]], "relaxed_in": "r²SCAN+rVV10", "starting_structure": "a calculated one from the Open Quantum Materials Database"}, "ground_state": {"method": "r²SCAN+rVV10", "program": "dft", "energy_above_hull_meV_per_atom": 8, "magnetic_order": "none"}, "notes_on_the_results": {"notes": ["ε∞ is 5.56 and ε₀ is 9.59, and 1/ε∞ − 1/ε₀, as a mean over directions, is 0.0750. The longitudinal polar modes that screen most lie between 11 and 34 meV.", "Electrons, at the zone-boundary point k = (1, 0, 0): the conductivity mass is 0.36, and α uses ⟨√m⟩² = 0.35. Summed over the polar modes, α is 1.17, and with a mean phonon of 22 meV the length √(ħ/2mω) is 22.3 Å. The polaron is bound by 25.6 meV, and its mass is 0.44.", "Holes, at Γ: the conductivity mass is 0.92, and α uses ⟨√m⟩² = 1.2, over 2 bands. Summed over the polar modes, α is 2.17, and with a mean phonon of 22 meV the length √(ħ/2mω) is 12.0 Å. The polaron is bound by 48.3 meV, and its mass is 1.8. With the band's anisotropy, the coupling adds to the polaron's mass, to first order, as α = 3.46 would in a round band. The bands' mixing, which is left out, would make the polaron heavier. By direction and band, the masses run from about 0.26 to 23 or more, so one mass stands for them only roughly. The conductivity mass and the polaron's mass are unsure, since they depend on how the band is interpolated and averaged between the calculated directions. The band is no ellipsoid, and by a rough estimate its warping could change the polaron's mass by over a fifth. So the polaron's mass counts as no value.", "Each band within 0.12 eV of an edge is calculated out to 0.4 Å⁻¹ from it, and interpolated smoothly between the calculated directions. The conductivity mass is from the carriers' mean squared speed in those bands, by Boltzmann's weights. Their kT is set to two fifths of the phonons' energy, so that a parabolic band's current would be carried at that energy.", "For the coupling and the range of masses, a band is taken as a parabola in each direction, which understates α and the polaron's mass where it flattens further out. Where it doesn't reach the phonons' energy, the parabola is fitted where it comes nearest to that, and is rough. In the coupling, a split-off band counts by its Boltzmann factor at 300 K, or is left out if it's over 0.04 eV away and flat in some direction. A polaron's mass is the conductivity mass times the factor that Feynman's whole solution gives for the ellipsoid that best fits its band.", "The remaining notes are on the crystal's structure and ground state.", "The crystal lies 8 meV per atom above another structure of this formula, one from the Materials Project in space group Cccm."]}, "run_times": {"this_property": ["r²SCAN+rVV10 finite-difference Γ-point phonons with their ground state (7 atoms, 96 k-points): 37 s on 16 vCPUs (Intel Xeon).", "r²SCAN DFPT permittivity and Born charges with their ground state (7 atoms, 96 k-points, further k-points of its own for the field's response): 26 s on 4 vCPUs (AMD EPYC).", "r²SCAN+rVV10 single point with band energies, 5 runs (7 atoms, 45 k-points): from 9 s (bands at 7 k-points) to 27 s (bands at 49 k-points) on 4 vCPUs (Intel Xeon), summing to 83 s.", "r²SCAN+rVV10 single point with band energies, 3 runs (7 atoms, 45 k-points, bands at 7 k-points): 14 to 24 s each on 4 vCPUs (Intel Xeon), summing to 54 s.", "Together these used 21 vCPU-minutes."]}}